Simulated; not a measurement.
{"formula": "CsRbSn2Sb2", "space_group": "P3m1", "property": "refractive index and optical absorption", "method": {"name": "r²SCAN+rVV10 by independent particles, moved to HSE06's gap, without excitons, local fields, phonons or spin–orbit coupling", "program": "dft", "known_error": "In our tests on 54 crystals with direct gaps over 1.2 eV, it missed the refractive index measured below the gap by 3% on average, while Abbe numbers were about a quarter too high, and absorption near the edge was often only half the measured."}, "notes": ["If p, d or f levels of Sb form a band edge, spin–orbit coupling mixes them, which can shrink the spread between polarisations.", "The remaining notes are on the crystal's structure and ground state.", "With spin–orbit coupling a gap in r²SCAN+rVV10 is usually too narrow, so it needn't be nearer the real one than the gap without."], "caution": "Some of these results are doubtful; see the notes after them.", "structure": {"cell": {"a": 4.442, "c": 13.849}, "sites": [["Cs", "1a", 0, 0, 0], ["Rb", "1b", "1/3", "2/3", 0.5002], ["Sn", "1c", "2/3", "1/3", 0.2127], ["Sn", "1c", "2/3", "1/3", 0.6992], ["Sb", "1a", 0, 0, 0.3134], ["Sb", "1b", "1/3", "2/3", 0.7999]], "relaxed_in": "r²SCAN+rVV10", "starting_structure": "a calculated one from the Open Quantum Materials Database"}, "values": {"refractive_index_at_long_wavelengths": 3.23, "electronic_permittivity": 10.4, "refractive_index_at_589_nm": 3.96, "refractive_index_at_589_nm_by_polarisation": {"across c": 4.32, "along c": 3.13}, "birefringence_at_long_wavelengths": 0.38, "birefringence_at_589_nm": 1.182, "abbe_number": null, "onset_of_direct_absorption_at_1_per_μm_eV": 0.86, "onset_above_band_gap_eV": 0.22, "onset_of_direct_absorption_at_10_per_μm_eV": 1.89, "direct_absorption_at_589_nm_per_μm": 23, "efficiency_of_an_ideal_solar_cell_0.5_μm_thick_by_direct_absorption_percent": 16.9}, "ground_state": {"method": "r²SCAN+rVV10", "program": "dft", "energy_above_hull_meV_per_atom": 0, "magnetic_order": "none"}, "notes_on_the_results": {"notes": ["Every transition is moved up by 0.14 eV, which makes the least direct gap 0.65 eV, as in HSE06. That is also its band gap, to within 0.02 eV.", "The transition across r²SCAN+rVV10's least direct gap, at Γ, is allowed: its Kane energy 2|p|²/m is 1.51 eV, as a mean over polarisations (0.00 across c and 4.5 along c).", "Some polarisation reaches 1 per μm at 0.67 eV, and at 1.42 eV all of them do, a spread of 0.75 eV. By axis, it is first reached at 1.42 eV across c and 0.67 eV along c.", "Up to 8 eV, the mean ε₂, smoothed by 0.1 eV, has peaks of 20 at 3.2 eV and 12 at 4.2 eV.", "Light of 589 nm lies above the direct gap, so the index there is the real part of a complex one, which we haven't tested and which can change fast with the wavelength. The mean index rises by 0.1143 from 656 to 486 nm, for an Abbe number of 25.8, which doesn't count, since the crystal absorbs at or near those wavelengths.", "Sunlight (AM1.5G) offers 61.2 mA/cm² above the band gap of 0.63 eV, of which a film 500 nm thick on a mirror, with no reflection at its front, absorbs 51.3. With only the radiative loss of a perfect absorber with that gap, a film's efficiency would be 16.9%.", "Spin–orbit coupling, which is left out, narrows the least direct gap by 0.12 eV, and may move the onsets by as much.", "The onsets share the error of HSE06's gap. In our tests on 27 semiconductors to which it gave under 1 eV, HSE06 missed the measured gap by 0.2 eV on average.", "The remaining notes are on the crystal's structure and ground state.", "In r²SCAN+rVV10, a gap as narrow as this crystal's is often half the real one, or less."]}, "run_times": {"this_property": ["HSE06 single point with band energies (6 atoms, 72 k-points, bands at 2 k-points): 21 s on 16 vCPUs (AMD EPYC).", "r²SCAN+rVV10 single point with independent-particle optics (6 atoms, 192 k-points, 79 bands, k·p interpolation between the k-points): 92 s on 4 vCPUs (Intel Xeon).", "r²SCAN+rVV10 single point with independent-particle optics (6 atoms, 192 k-points, 1 k-point for the optics, 12 empty bands): 62 s on 4 vCPUs (Intel Xeon).", "Together these used 16 vCPU-minutes."]}}